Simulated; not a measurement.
{"formula": "Hf2CrCo3", "space_group": "R-3m", "property": "magnetic moments under pressure", "method": {"name": "r²SCAN, from cells of slightly less and more volume with the shape and atoms relaxed, at 0 K", "program": "dft", "known_error": "In our tests of r²SCAN on three strongly magnetic metals, the net moment's fall with pressure was within 12% of the measured one in two of them, but three times too small in YFe₂, and in 29 crystals whose d ln m/d ln V was 1 or more, another meta-GGA found no magnetic order in half, and typically differed by a factor of two in the rest."}, "notes": ["The values leave out spin–orbit coupling.", "The remaining notes are on the crystal's structure and ground state.", "r²SCAN puts the magnetic metals Cr, Fe and Co too low in energy beside many of their compounds, so one that has been made can seem unstable, most of all where that element is among its competing phases.", "r²SCAN can give a metal moments that are too large, or that the real one lacks, and can choose the wrong order."], "caution": "Some of these results are doubtful; see the notes after them.", "structure": {"cell": {"a": 4.935, "c": 12.093}, "sites": [["Hf", "6c", 0, 0, 0.375], ["Cr", "3a", 0, 0, 0], ["Co", "9d", 0.5, 0, 0.5]], "relaxed_in": "r²SCAN", "starting_structure": "a calculated one, made by putting other elements into a structure from the Materials Project or the Crystallography Open Database and relaxing it with the learned potential PET-OMat"}, "values": {"log_moment_slope_with_log_volume": 2.53, "hydrostatic_bulk_modulus_GPa": 141}, "ground_state": {"method": "r²SCAN", "program": "dft", "energy_above_hull_meV_per_atom": 121, "magnetic_order": "ferromagnetic"}, "notes_on_the_results": {"notes": ["With 2% less and more volume (steps of 0.02 in ln V), and the shape and atoms relaxed, in the same magnetic order, the pressure changes by +2.95 and −2.67 GPa, which is a bulk modulus of 141 GPa. Each 1% of volume changes a by 0.23% and c by 0.54%.", "The integral of the spin density's size, which is 1.33 μB per atom, changes by −5.21% when squeezed and by +4.92% when stretched, so d ln m/d ln V is 2.53. The net moment changes by −0.280 and +0.275 μB per formula unit.", "Its elastic constants didn't settle whether the structure is mechanically stable, and these results are for it with its symmetry kept."]}, "run_times": {"this_property": ["r²SCAN relaxation in a fixed cell, 7 runs (6 atoms, 1,024 k-points, spin-polarised): from 12 s (1 step) to 30 s (3 steps) on 16 vCPUs, summing to 2.1 min."]}}